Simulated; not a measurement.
{"formula": "Sr3SnAs4", "space_group": "Pnma", "property": "point defect", "of": {"defect": "Sr vacancy", "site": ["Sr", "8d", 0.0514, 0.5536, 0.3102]}, "method": {"name": "HSE06 supercell at one k-point, with the atoms held where r²SCAN+rVV10 left them after a search in PBEsol, and corrected for its size", "program": "VASP 6.6.1, with our DFT code for the band gap and the permittivities, and pydefect 0.10.1 for the correction"}, "notes": ["VASP then ran HSE06 on one of the defect's structures and on the perfect cell, with the atoms held. Those are the states that were stable in r²SCAN or might become so, and the hybrid hasn't tested any other charge. The valence-band top is the perfect cell's highest level, moved by r²SCAN's step from its k-point to the true top, and the gap of 1.1 eV is HSE06's by our DFT code. These values leave out spin–orbit coupling, which hardly changes the ground state's gap."], "caution": "Some of these results are doubtful; see the notes after them.", "values": {"host_band_gap_eV": 1.15, "stable_charges": null, "transition_levels": [{"charges": "0/-1", "above_valence_band_eV": null, "below_conduction_band_eV": null}, {"charges": "-1/-2", "above_valence_band_eV": null, "below_conduction_band_eV": null}]}, "structure": {"cell": {"a": 8.546, "b": 10.811, "c": 9.982}, "sites": [["Sr", "4c", 0.156, 0.25, 0.0903], ["Sr", "8d", 0.0514, 0.5536, 0.3102], ["Sn", "4c", 0.265, 0.25, 0.5425], ["As", "4c", 0.0205, 0.25, 0.3897], ["As", "4c", 0.1849, 0.25, 0.7879], ["As", "8d", 0.1304, 0.5327, 0.9603]], "relaxed_in": "r²SCAN+rVV10", "starting_structure": "a calculated one from the Alexandria database"}, "ground_state": {"method": "r²SCAN+rVV10", "program": "our DFT code", "energy_above_hull_meV_per_atom": 83, "magnetic_order": "none"}, "notes_on_the_results": {"notes": ["Charges from +2 to −2 were calculated, in a supercell of 64 atoms whose images lie 13.1 Å apart. There, at one mean-value k-point, away from Γ, VASP relaxed nine defect structures with PBEsol, and then, with r²SCAN+rVV10, the best at each charge that the defect held. A relaxation stops, often at its first step in the second functional, once it is predicted to gain under 4 meV more in the first or 8 meV in the second, and that gain is counted. One that runs out of steps may have up to 50 meV left. The size correction (after Kumagai and Oba) uses a static permittivity of 19 to 29 by axis. Of two sites it is on the one that is lowest at a charge of 0, by 0.13 eV in PBEsol. Its other charges were started only there, and on another site its levels may differ.", "As the Fermi level rises through the gap, the defect's charge seems to go from 0 to −1, then −2. (0/−1) isn't settled: at a charge of 0, a further hole may well be held like the one before it, but this method can't show by how much. (−1/−2) isn't settled: at a charge of −1, its hole might trap itself in so polar a crystal, and no distortion that would trap it was calculated. It isn't known whether the defect can turn positive.", "Counting from the valence-band top, the study from r²SCAN+rVV10's energies, in the same gap, has (0/−1) not settled; (−1/−2) not settled. Not all of that study's levels are settled.", "At a charge of −2, its 7 nearest As (at first 3.09 to 3.72 Å away) move by up to 0.4 Å outwards and 0.2 Å inwards, and its 2 nearest Sn (at first 3.75 Å away) move about 0.1 Å inwards.", "The study in r²SCAN has these doubts, which the hybrid hasn't tested. Two or more of the vacancy's holes can bond the anions around it in many ways, and the search began from few of those. In our tests on cations' vacancies a wider one lowered some states by over 1 eV, and changed the stable charges of 25 of 38, mostly by adding a positive one low in the gap. So at the charges that hold that many holes the energy may be too high, and a stable charge or a level may be missing or wrong.", "The remaining notes are on the crystal's structure and ground state.", "At its size, the gap in r²SCAN+rVV10 is typically 20 to 40% too narrow, by our tests, and can be under half the real one."], "on_the_method": {"known_error": "This sort of defect wasn't checked systematically, but donors' levels deeper than 0.1 eV were 0.3 eV from measured ones on average, and anion vacancies' 0.5 eV."}}, "run_times": {"this_property": ["Our DFT code, r²SCAN single point, 2 runs (32 atoms): 9 s (54 k-points) and 12 s (3×3×3 k-mesh) on 16 vCPUs (AMD EPYC).", "Our DFT code, r²SCAN single point with band energies, 4 runs (32 atoms, 36 k-points): from 17 s (bands at 4 k-points) to 43 s (bands at 22 k-points) on 16 vCPUs, summing to 2.0 min.", "Our DFT code, HSE06 single point with band energies (32 atoms, 8 k-points, bands at 5 k-points): 3.9 min on 32 vCPUs (AMD EPYC).", "Our DFT code, r²SCAN DFPT Γ-point phonons, permittivity and Born charges with their ground state (32 atoms, 36 k-points, 288-point k-mesh for the density and further k-points of its own for the field's response): 19 min on 32 vCPUs (Intel Xeon).", "pydefect, finite-size charge corrections, 8 runs: 1 to 4 s each on 4 vCPUs, summing to 15 s.", "Its runs, timed or not, include those on the perfect crystal, and the semilocal search for the defect's structures."]}}